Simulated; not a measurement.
{"formula": "Rb2TiP2", "space_group": "Ibam", "property": "Bader charges", "method": {"name": "r²SCAN+rVV10, with Bader's analysis of the density", "program": "our DFT code", "known_error": "In our tests on over 100 crystals, our DFT code's and VASP's mean charges of an element differed by 0.01 e in the median, and by about 0.3 e at most, in perchlorates, where our DFT code's match a calculation with all the electrons."}, "notes": ["A Bader charge is not an oxidation state: in a salt it's usually smaller, and in an alloy it also counts how the atoms share the space.", "Our own script averages the atoms' charges, and gives any maximum of the density on a bond between two like atoms of a non-metal or metalloid to those atoms."], "caution": "The crystal's structure or ground state is in some doubt; see the notes after the results.", "structure": {"cell": {"a": 7.28, "b": 13.443, "c": 6.388}, "sites": [["Rb", "8j", 0.1444, 0.3473, 0], ["Ti", "4a", 0, 0, 0.25], ["P", "8j", 0.1722, 0.0937, 0]], "relaxed_in": "r²SCAN+rVV10", "starting_structure": "a calculated one from the Alexandria database"}, "values": {"mean_charges_e": {"Rb": 0.77, "Ti": 1.57, "P": -1.55}, "mean_basin_volumes_Å3": {"Rb": 30.3, "Ti": 11.2, "P": 42.2}}, "ground_state": {"method": "r²SCAN+rVV10", "program": "our DFT code", "energy_above_hull_meV_per_atom": 0, "magnetic_order": "none"}, "notes_on_the_results": {"notes": ["The remaining notes are on the crystal's structure and ground state.", "At its size, the gap in r²SCAN+rVV10 is typically 20 to 40% too narrow, by our tests, and can be under half the real one."]}, "run_times": {"this_property": ["Our DFT code, r²SCAN+rVV10 single point with Bader charges (10 atoms, 135 k-points): 40 s on 4 vCPUs (Intel Xeon)."]}}